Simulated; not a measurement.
{"formula": "SiC", "space_group": "P6_3mc", "property": "infrared spectrum", "method": {"name": "r²SCAN, from the harmonic vibrations at Γ and the Born charges", "program": "our DFT code", "known_error": "In our tests of r²SCAN on 200 measured infrared and Raman lines of 41 crystals, half of the frequencies were within 1.6% and nine in ten within 7%, soft ones worst, but no intensity was compared with a measurement."}, "notes": ["By symmetry, the optical modes are 4E2, seen in Raman spectra alone; 3A1 + 3E1, seen in both Raman and infrared spectra; and 4B1, seen in neither.", "The lines are at their harmonic, transverse frequencies. Stability away from Γ wasn't calculated. Only some are described one by one, mostly the strongest. Intensities are areas, averaged over directions and for a mole of the formula as it's written. A relative one has the largest as 100, and is null where symmetry forbids the line. Brackets give the direction of the field that is absorbed. Only the main shares of the kinetic energy are given. A line with no motion named may still stretch bonds.", "The remaining notes are on the crystal's structure and ground state.", "A crystal with this formula and space group has been made, but this one began from another, predicted structure, and needn't have the same arrangement of atoms.", "The gap in r²SCAN is typically 20 to 30% too narrow, by our tests."], "caution": "The crystal's structure or ground state is in some doubt; see the notes after the results.", "values": {"infrared_active_lines": 6, "strongest_line_cm-1": 801, "its_intensity_km_per_mol": 1687, "total_intensity_km_per_mol": 2592, "highest_polar_longitudinal_frequency_cm-1": 978, "lines": [{"frequency_cm-1": 200, "symmetry": "E2", "relative_intensity": null, "raman_active": true, "kinetic_energy": "Si 72%, C 28%"}, {"frequency_cm-1": 786, "symmetry": "A1 (∥ c)", "relative_intensity": 53, "raman_active": true, "kinetic_energy": "C 70%, Si 30%", "motion": "stretches Si–C"}, {"frequency_cm-1": 801, "symmetry": "E1 (⊥ c)", "relative_intensity": 100, "raman_active": true, "kinetic_energy": "C 70%, Si 30%", "motion": "stretches Si–C"}, {"frequency_cm-1": 929, "symmetry": "B1", "relative_intensity": null, "raman_active": false, "kinetic_energy": "C 76%, Si 24%", "motion": "stretches Si–C"}], "all_absorbing_lines_cm-1": [271, 613, 769, 786, 801, 845], "their_relative_intensities": [0, 0, 0, 53, 100, 0]}, "measured": ["Measured on SiC (3C, F-43m): zone-centre LO phonon 972.7 cm⁻¹ (Raman scattering).", "Measured on SiC (zincblende, F-43m): zone-centre LO phonon 962 cm⁻¹ (298 K).", "Measured on SiC (phase not stated): zone-centre LO phonon 970 cm⁻¹ (infrared lattice spectrum)."], "structure": {"cell": {"a": 3.078, "c": 10.076}, "sites": [["Si", "2a", 0, 0, 0], ["Si", "2b", "1/3", "2/3", 0.25], ["C", "2a", 0, 0, 0.1874], ["C", "2b", "1/3", "2/3", 0.4381]], "relaxed_in": "r²SCAN", "starting_structure": "a calculated one from the Alexandria database"}, "ground_state": {"method": "r²SCAN", "program": "our DFT code", "energy_above_hull_meV_per_atom": 0, "magnetic_order": "none"}, "notes_on_the_results": {"notes": ["The Born charges, as means over directions and each element's atoms, are 2.73 for Si and −2.73 for C.", "The remaining notes are on the crystal's structure and ground state.", "Another structure of this formula is level with the crystal within the error of its estimate. The estimate rests on a stored DFT result in VASP's r²SCAN, shifted by a fit to the scale of our DFT code's r²SCAN. Only the shift depends on a structure that a learned potential relaxed."]}, "run_times": {"this_property": ["Our DFT code, r²SCAN DFPT Γ-point phonons, permittivity and Born charges with their ground state (8 atoms, 192 k-points, 256-point k-mesh for the field's response in a reduced basis): 58 s on 16 vCPUs (AMD EPYC)."]}}